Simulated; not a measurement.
{"formula": "KTi2Br6", "space_group": "C2/m", "property": "orbital make-up of the electronic states", "method": {"name": "r²SCAN+U+rVV10 (U = 1.4 eV on Ti), with Löwdin's projections of the states", "program": "our DFT code", "known_error": "In our tests on eleven compounds of Cr to Ni, VASP's U, which acts on other orbitals than our DFT code's, gave the d states 1 to 9 points more of the valence edge, in one made the lowest empty state another band's, and moved the d states' centre up by up to 0.4 eV and the anion's p down by up to 0.6 in the five where those were compared, while another choice of orbitals often changes a share by 10 to 60% of itself."}, "notes": ["Our DFT code projects the states on free atoms' orbitals, made orthogonal by Löwdin's method, and our own script averages over energy, so counts and shares are approximate.", "A shell's centre is the mean energy of the middle 80% of its filled states, over all its element's atoms, and its marks are the means around their 10% and 90% points. Its count includes its share of the bonds, so a formally empty shell has one too.", "Energies are from the valence-band top, and states are counted down to −17 eV. A shell may have gaps between its marks, so its centre is a mean and needn't be a level. Weight in a distant band can pull a mark far out, and the centre too.", "The U lowers the filled states of the shell that it acts on and raises the empty ones, so these figures depend on its size.", "The shares of the highest filled and the lowest empty state are means over any states that are degenerate with them. Those within 0.3 eV can differ, since a flatter band nearby can outweigh that state.", "The rest of the states lies in shells that aren't named, such as most elements' outer s, or in no orbital, as between the atoms. Most metals' empty p shells aren't projected on, so their neighbours' counts and shares take in part of that weight.", "These states are calculated without spin–orbit coupling, which would split Br 4p.", "The remaining notes are on the crystal's structure and ground state.", "In our tests on five chlorides and bromides, the gap in r²SCAN with a U was up to 1.5 eV too narrow.", "r²SCAN+U+rVV10 can choose the wrong magnetic order, or give one to a crystal that really has none.", "With a U, an order of the d orbitals can distort a crystal far more than it really does."], "caution": "The crystal's structure or ground state is in some doubt; see the notes after the results.", "values": {"filled_shells": {"K 3p": {"electrons_per_atom": 6.0, "centre_eV": -13.88, "lower_mark_eV": -13.9, "upper_mark_eV": -13.8}, "Ti 3d": {"electrons_per_atom": 2.5, "centre_eV": -2.13, "lower_mark_eV": -5.7, "upper_mark_eV": -0.1}, "Br 4p": {"electrons_per_atom": 5.5, "centre_eV": -3.5, "lower_mark_eV": -4.8, "upper_mark_eV": -2.4}}, "shares_within_0.3_eV_of_the_valence_band_top_percent": {"Ti 3d": 84, "Br 4p": 14, "the rest": 2}, "shares_within_0.3_eV_of_the_conduction_band_bottom_percent": {"Ti 3d": 85, "Br 4p": 14, "the rest": 1}, "shares_of_the_highest_filled_state_percent": {"Ti 3d": 81, "Br 4p": 18, "the rest": 1}, "shares_of_the_lowest_empty_state_percent": {"Ti 3d": 87, "Br 4p": 11, "the rest": 2}, "other_spins_edge_below_the_valence_band_top_eV": 2.07, "other_spins_edge_above_the_conduction_band_bottom_eV": 1.7, "top_and_bottom_have_opposite_spins": false}, "structure": {"cell": {"a": 6.793, "b": 11.47, "c": 7.301, "beta": 90.41}, "sites": [["K", "2a", 0, 0, 0], ["Ti", "4h", 0, 0.341, 0.5], ["Br", "4i", 0.3705, 0, 0.7253], ["Br", "8j", 0.173, 0.1761, 0.2997]], "relaxed_in": "r²SCAN+U+rVV10 (U = 1.4 eV on Ti)", "starting_structure": "a calculated one from the Alexandria database"}, "ground_state": {"method": "r²SCAN+U+rVV10", "program": "our DFT code", "energy_above_hull_meV_per_atom": 20, "magnetic_order": "ferromagnetic", "kind_of_order_is_decided_in_this_method": false}, "notes_on_the_results": {"notes": ["The highest energy at which K 3p holds most of the states is −13.82 eV, and the next band begins 8.40 eV above that.", "The remaining notes are on the crystal's structure and ground state.", "The crystal's relaxation began in space group P-31m with 9 atoms in the primitive cell, and didn't keep that symmetry.", "The magnetic order is undecided, since the lowest states are too close to rank with confidence.", "The electrons with a U may settle in several states, and this is the lowest that a search found in this cell."]}, "run_times": {"this_property": ["Our DFT code, r²SCAN+U+rVV10 single point with density of states (9 atoms, 100 k-points, 800-point k-mesh for the density of states, spin-polarised): 74 s on 16 vCPUs (Intel Xeon)."]}}